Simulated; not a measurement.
{"formula": "BaAl4Se7", "space_group": "Pc", "property": "an insulator's band gap by Slater's half-occupation idea, a semilocal stand-in for GW", "method": {"name": "the DFT-1/2 method, starting from the crystal as relaxed in r²SCAN+rVV10", "program": "VASP 6.6.1; Quantum ESPRESSO 7.5 for the free atoms' tabulated potentials", "run_in": "PBEsol-1/2", "in_general": "Ferreira, Marques and Teles's method (2008) adds to PBEsol the change in an atom's potential on losing half an electron, cut off to give the widest gap. It is self-consistent, without spin–orbit coupling. Against Tran and Blaha's measured gaps (2017), ours average 0.3 eV too wide for 32 semiconductors (at worst 1.0), and too narrow for five wide-gap oxides (0.5), seven wide-gap halides (1.0), and copper(I) oxide and halides (0.9). Quantum ESPRESSO's atomic code gives that change in the potential, and VASP the levels. Our own scripts trim the change, add it to the PAW data, choose the shells and radii, and find the band edges.", "caveats": ["Its base functional and its rule for d shells were kept here partly because the alternatives overshot measured gaps further, and this crystal may have been among those compared."]}, "values": {"band_gap_in_PBEsol-1/2_in_eV": 3.66, "excess_of_the_least_direct_gap_over_the_band_gap_in_PBEsol-1/2_in_eV": 0.06}, "structure": {"cell": {"a": 7.652, "b": 6.523, "c": 14.704, "beta": 121.17}, "sites": [["Ba", "2a", 0, 0.1444, 0], ["Al", "2a", 0.0739, 0.3452, 0.3184], ["Al", "2a", 0.3296, 0.1345, 0.8209], ["Al", "2a", 0.559, 0.338, 0.3051], ["Al", "2a", 0.5652, 0.4882, 0.0445], ["Se", "2a", 0.0025, -0.0003, 0.2673], ["Se", "2a", 0.2393, 0.394, 0.5025], ["Se", "2a", 0.2402, 0.4791, 0.739], ["Se", "2a", 0.4703, 0.0125, 0.2253], ["Se", "2a", 0.5596, 0.1358, 0.0061], ["Se", "2a", 0.7481, 0.4745, 0.7401], ["Se", "2a", 0.7788, 0.3522, 0.4913]], "relaxed_in": "r²SCAN+rVV10", "starting_structure": "a measured one from the Crystallography Open Database"}, "notes_on_the_results": {"notes": ["Band gap in PBEsol-1/2, by VASP, on the structure that r²SCAN+rVV10 gave: 3.66 eV, indirect, from the zone-boundary point k = (0, 0.5, 0) to Γ. The least direct gap is 3.72 eV, at the zone-boundary point k = (0, 0.5, 0). Here k is in the reciprocal axes of the conventional cell.", "In plain PBEsol, the valence top's projection on the atoms' orbitals is 97% Se p. Half an electron was taken from Se 4p.", "The radius was scanned on a coarser k-mesh, where plain PBEsol gives a gap of 2.34 eV. With Se 4p's potential cut off at 1.66, 1.94 and 2.27 Å, the gap is 3.48, 3.65 and 3.36 eV, so 1.90 Å was taken, at the peak of a curve through those.", "With the correction, the projection is 99% Se p at the valence top, and 35% Al s, 25% Se s, 13% Se d, 13% Se p and 11% Al p at the conduction bottom. Only 39% of the bottom projects on the atoms' orbitals, so much of it lies outside their spheres, which those shares don't show.", "Band gap in r²SCAN+rVV10 itself, by our DFT code in the ground state: 2.89 eV, direct, at the zone-boundary point k = (0, 0.5, 0)."]}, "run_times": {"this_calculation": ["VASP, PBEsol-1/2 ground state and band-edge search, with the coarser runs that choose the correction (24 atoms, 18 k-points): 7.0 min on 16 vCPUs (AMD EPYC)."]}}